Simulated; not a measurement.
{"formula": "ErSeI", "space_group": "Pmmn", "property": "infrared spectrum", "method": {"name": "r²SCAN+rVV10, from the harmonic vibrations at Γ and the Born charges, with the response to a field in r²SCAN", "program": "our DFT code", "known_error": "In our tests of r²SCAN on 200 measured infrared and Raman lines of 41 crystals, half of the frequencies were within 1.6% and nine in ten within 7%, soft ones worst, but no intensity was compared with a measurement; none of those tests used our PAW files with 4f in the core."}, "notes": ["By symmetry, the optical modes are 3Ag + 3B2g + 3B3g, seen in Raman spectra alone; and 2B1u + 2B2u + 2B3u, seen in infrared spectra alone.", "Only a few kinds of bond are examined in naming a mode's motion, so it may also stretch others.", "The lines are at their harmonic, transverse frequencies. Stability away from Γ wasn't calculated. Intensities are areas, averaged over directions and for a mole of the formula as it's written. A relative one has the largest as 100, and is null where symmetry forbids the line. Brackets give the direction of the field that is absorbed. Only the main shares of the kinetic energy are given.", "The values leave out spin–orbit coupling.", "The remaining notes are on the crystal's structure and ground state.", "Er is calculated as trivalent, with its 4f electrons held in the core, so their moment and levels are left out. Its PAW file is pslibrary's, regenerated with an added f projector that was set by agreement with VASP.", "The gap in r²SCAN+rVV10 is usually too narrow, but the 4f levels that are left out, above all Pr's and Tb's, can really lie inside a wide gap, and make the real one narrower still.", "With spin–orbit coupling a gap in r²SCAN+rVV10 is usually too narrow, so it needn't be nearer the real one than the gap without.", "The ground state's values with spin–orbit coupling are our DFT code's without it, plus the changes that VASP finds in r²SCAN, since our DFT code can't add it with our PAW files that hold 4f electrons in the core."], "caution": "The crystal's structure or ground state is in some doubt; see the notes after the results.", "values": {"infrared_active_lines": 6, "strongest_line_cm-1": 165, "its_intensity_km_per_mol": 268, "total_intensity_km_per_mol": 536, "highest_polar_longitudinal_frequency_cm-1": 228, "lines": [{"frequency_cm-1": 41, "symmetry": "B2u (∥ b)", "relative_intensity": 3, "raman_active": false, "kinetic_energy": "I 66%, Er 27%"}, {"frequency_cm-1": 52, "symmetry": "B3g", "relative_intensity": null, "raman_active": true, "kinetic_energy": "I 99%"}, {"frequency_cm-1": 54, "symmetry": "B2g", "relative_intensity": null, "raman_active": true, "kinetic_energy": "Er 50%, I 42%"}, {"frequency_cm-1": 60, "symmetry": "Ag", "relative_intensity": null, "raman_active": true, "kinetic_energy": "I 42%, Er 42%, Se 16%"}, {"frequency_cm-1": 75, "symmetry": "B3g", "relative_intensity": null, "raman_active": true, "kinetic_energy": "Er 89%"}, {"frequency_cm-1": 96, "symmetry": "B3u (∥ a)", "relative_intensity": 16, "raman_active": false, "kinetic_energy": "I 66%, Er 24%"}, {"frequency_cm-1": 103, "symmetry": "B2g", "relative_intensity": null, "raman_active": true, "kinetic_energy": "I 57%, Er 34%"}, {"frequency_cm-1": 130, "symmetry": "B3u (∥ a)", "relative_intensity": 55, "raman_active": false, "kinetic_energy": "Se 69%, Er 31%", "motion": "stretches Er–Se"}, {"frequency_cm-1": 131, "symmetry": "B1u (∥ c)", "relative_intensity": 3, "raman_active": false, "kinetic_energy": "I 63%, Se 24%"}, {"frequency_cm-1": 134, "symmetry": "Ag", "relative_intensity": null, "raman_active": true, "kinetic_energy": "Se 65%, I 34%"}, {"frequency_cm-1": 141, "symmetry": "B2g", "relative_intensity": null, "raman_active": true, "kinetic_energy": "Se 84%, Er 16%", "motion": "stretches Er–Se"}, {"frequency_cm-1": 164, "symmetry": "Ag", "relative_intensity": null, "raman_active": true, "kinetic_energy": "Er 58%, I 23%, Se 19%"}, {"frequency_cm-1": 165, "symmetry": "B2u (∥ b)", "relative_intensity": 100, "raman_active": false, "kinetic_energy": "Se 71%, Er 28%", "motion": "stretches Er–Se"}, {"frequency_cm-1": 167, "symmetry": "B1u (∥ c)", "relative_intensity": 23, "raman_active": false, "kinetic_energy": "Se 55%, Er 42%", "motion": "stretches Er–Se"}, {"frequency_cm-1": 198, "symmetry": "B3g", "relative_intensity": null, "raman_active": true, "kinetic_energy": "Se 90%", "motion": "stretches Er–Se"}]}, "structure": {"origin_choice": 2, "cell": {"a": 4.162, "b": 5.569, "c": 8.831}, "sites": [["Er", "2a", 0.25, 0.25, 0.1246], ["Se", "2b", 0.25, 0.75, 0.0919], ["I", "2b", 0.25, 0.75, 0.6314]], "relaxed_in": "r²SCAN+rVV10", "starting_structure": "a calculated one from the Materials Project"}, "ground_state": {"method": "r²SCAN+rVV10", "program": "our DFT code", "energy_above_hull_meV_per_atom": 0, "magnetic_order_without_4f_moments": "none"}, "notes_on_the_results": {"notes": ["The Born charges, as means over directions and each element's atoms, are 3.63 for Er, −2.42 for Se and −1.21 for I. A line's dipole needn't follow from the mean Born charges, since their principal values run from 2.52 to 4.22 for Er, from −3.71 to −1.26 for Se and from −1.87 to −0.51 for I.", "The remaining notes are on the crystal's structure and ground state.", "The ground state's band edges weren't searched for again with spin–orbit coupling, so its gap with that may be too wide."]}, "run_times": {"this_property": ["Our DFT code, r²SCAN+rVV10 finite-difference Γ-point phonons with their ground state (6 atoms, 105 k-points): 2.3 min on 16 vCPUs (Intel Xeon).", "Our DFT code, r²SCAN DFPT permittivity and Born charges with their ground state (6 atoms, 105 k-points, 192-point k-mesh for the field's response in a reduced basis, 720-point k-mesh for the sum of the electric susceptibility): 85 s on 16 vCPUs (AMD EPYC).", "Together these used 59 vCPU-minutes."]}}